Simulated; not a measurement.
{"material": "Fm-3m CaF₂(110) on Pm-3m FeCo(110)", "what": "A dielectric film's permittivity, and the inverse capacitance of its ideal interface, calculated in r²SCAN+rVV10", "check_against_measurements": "The interface capacitance from this method failed its check against measurements, so it is only an ideal, abrupt interface's and shouldn't be taken for a real device's. On six measured capacitors it did worse than guessing, being about 60 m²/F too low for two of amorphous Al₂O₃, for which sapphire stood in, and from 7 too low to 9 too high for the others. The permittivities were far better than guessing, but also missed the bars that were set beforehand: the static one through a few crystals with soft modes, and the electronic one narrowly.", "cell": {"method": "Both lattices are from r²SCAN+rVV10 in VASP, and the electrode is strained to fit the film. This is the pair's smallest fit, whose faces needn't be those that would grow. The learned potential PET-MAD, with D3's dispersion, relaxed 32 placings and chose the endings and how the two lie. The potential has no spin, so it held the electrode rigid, with stand-ins for any Fe or Co. r²SCAN+rVV10 in our DFT code then relaxed the stack to 0.01 eV/Å, within any symmetry that it nearly had, and with the electrode's last 3 Å held where that potential left it. In DFT the electrode started as a ferromagnet. It wasn't searched for unstable modes, and nothing tests whether the two would react.", "film": {"bulk_lattice_lengths_A": [5.427, 5.427, 5.427], "atoms": 33, "thickness_between_outer_atoms_A": 19.2, "plane_at_the_interface_before_relaxing": "1 Ca and 2 F"}, "electrode": {"bulk_lattice_lengths_A": [2.828, 2.828, 2.828], "atoms": 20, "thickness_between_outer_atoms_A": 8.4, "plane_at_the_interface_before_relaxing": "2 Fe and 2 Co", "strain_in_the_plane": "−4.0% and −4.0%"}, "shortest_distance_across": "2.30 Å, from the electrode's Fe to the film's F"}, "definitions": "The permittivity is along the film's normal. For a film of thickness t, 1/C per area is t/(ε ε₀) plus this one interface's inverse capacitance, and a capacitor's other interface adds its own. t counts from where the film would begin if all its atoms had the density of its middle, and each Å by which that plane is moved into the film adds 11.29/ε m²/F. A negative value only means that the film acts thinner than t. The added oxide thickness is the same quantity in Å of SiO₂. The electrode's imperfect screening is included. A small part of that, the Fermi level's rise within its bands, was worked out from its levels outside the program. Here t counts from 1.38 Å above the electrode's highest atom. Our DFT code's own output counts t from the input's dielectric_boundary, midway between the two sides, and lacks that small part, so it prints another value.", "with_relaxed_ions": {"method": "r²SCAN+rVV10, on 7×5 k-points with 0.15 eV of Gaussian smearing. A charged sheet over the film draws in 3×10¹² electrons per cm², and the values come from a straight line through the potential's change in the film. The ions relax in its field, at 0 K, with the film free along its normal and in shear but clamped in its plane. Constant forces cancel those that the first relaxation left.", "program": "Our DFT code (PAW, 500 eV)", "known_error": "The permittivity was a median of 4% from measurements at room temperature, on 39 crystals, but four of the five measured above 30 came out 18 to 110% too high. The inverse capacitance failed its check, and in trials on about 40 stacks a thicker film, a tighter relaxation or an electrode's finer k-mesh moved it by up to 0.8 m²/F, but for one that then fell into another structure.", "moment_of_the_cell_bohr_magnetons": 46.4, "errors_from_the_lines_bend_and_any_leak_alone": {"permittivity": 0.01, "inverse_capacitance_m2_per_F": 0.03}, "static_permittivity": 6.93, "inverse_interface_capacitance_m2_per_F": -1.9, "added_oxide_thickness_A": -0.7}, "with_frozen_ions": {"method": "r²SCAN+rVV10, on 7×5 k-points with 0.15 eV of Gaussian smearing. A charged sheet over the film draws in 3×10¹² electrons per cm², and the values come from a straight line through the potential's change in the film. The ions are frozen.", "program": "Our DFT code (PAW, 500 eV)", "known_error": "The permittivity was 5% too high on average, against 36 measured crystals. This inverse capacitance wasn't compared with measurements. A k-mesh twice as fine moved it by up to 0.3 m²/F on ten electrodes. VASP repeated it within 0.5 on five of the six stacks that had a value in both codes.", "moment_of_the_cell_bohr_magnetons": 46.4, "errors_from_the_lines_bend_and_any_leak_alone": {"permittivity": 0.0009, "inverse_capacitance_m2_per_F": 0.02}, "electronic_permittivity": 2.21, "inverse_interface_capacitance_m2_per_F": 0.5, "added_oxide_thickness_A": 0.2}, "bulk_crystal": {"method": "The dielectric response of the film's bulk crystal in r²SCAN+rVV10, along the film's normal, at 0 K and in a fixed cell", "program": "our DFT code", "known_error": "Against measurements, the electronic value was 5% too high on average (41 crystals). The static one was a median of 5% off (43), but up to 60% too high where a mode is soft, and over three times too high in rutile.", "pressure_at_this_lattice_GPa": -0.5, "static_permittivity": 7.05, "electronic_permittivity": 2.2}, "structure": {"about": "As relaxed above. The first 33 atoms are the film's.", "cell_in_the_plane_A": [[3.837, 0.0], [0.0, 5.427]], "symbols": "Ca F F Ca F F Ca F F Ca F F Ca F F Ca F F Ca F F Ca F F Ca F F Ca F F Ca F F Fe Co Fe Co Fe Co Fe Co Fe Co Fe Co Fe Co Fe Co Fe Co Fe Co", "positions_A": "0.00 5.44 35.68; 1.92 1.31 35.84; 1.92 4.15 35.84; 1.92 2.73 34.00; 0.00 4.08 33.90; 0.00 1.38 33.90; 0.00 5.44 31.98; 1.92 1.37 32.02; 1.92 4.09 32.02; 1.92 2.73 30.11; 0.00 4.08 30.09; 0.00 1.37 30.09; 0.00 0.02 28.18; 1.92 1.37 28.18; 1.92 4.09 28.18; 1.92 2.73 26.27; 0.00 4.08 26.27; 0.00 1.37 26.27; 0.00 0.02 24.36; 1.92 1.37 24.36; 1.92 4.09 24.36; 1.92 2.73 22.44; 0.00 4.08 22.45; 0.00 1.37 22.45; 3.84 0.02 20.56; 1.92 1.37 20.53; 1.92 4.09 20.53; 1.92 2.73 18.57; 3.84 4.07 18.65; 3.84 1.39 18.65; 3.84 0.02 16.84; 1.92 1.34 16.68; 1.92 4.12 16.68; 1.92 4.09 6.00; 3.84 0.02 6.00; 3.84 4.09 8.09; 1.92 0.02 8.09; 1.92 4.09 10.15; 3.84 0.02 10.12; 3.84 4.08 12.16; 1.92 0.02 12.17; 1.92 4.10 14.38; 3.84 0.02 14.02; 1.92 1.37 6.00; 3.84 2.73 6.00; 3.84 1.37 8.09; 1.92 2.73 8.09; 1.92 1.37 10.15; 3.84 2.73 10.12; 3.84 1.38 12.16; 1.92 2.73 12.19; 1.92 1.36 14.38; 3.84 2.73 14.07"}, "run_times": ["structure search with the learned potential PET-MAD and D3 (53 atoms): 135 s on 16 vCPUs (AMD EPYC).", "r²SCAN+rVV10 relaxation of the stack in our DFT code (53 atoms): 195 s on 16 vCPUs (AMD EPYC).", "r²SCAN+rVV10 gating of the stack with frozen ions in our DFT code (53 atoms): 293 s on 16 vCPUs (AMD EPYC).", "r²SCAN+rVV10 gating of the stack with relaxed ions in our DFT code (53 atoms): 827 s on 16 vCPUs (AMD EPYC).", "r²SCAN+rVV10 dielectric response of the bulk crystal in our DFT code (3 atoms): 15 s on 16 vCPUs (AMD EPYC)."]}